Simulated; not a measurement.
{"formula": "(NH4)2PO3F·H2O", "space_group": "P2_1/c", "property": "orbital make-up of the electronic states", "method": {"name": "r²SCAN+rVV10, with Löwdin's projections of the states", "program": "our DFT code", "known_error": "In our tests on 61 crystals, our DFT code and VASP agreed within 0.05 eV on a centre and 1 point on a share nine times in ten, but another choice of orbitals often changes a share by 10 to 60% of itself, and typically moves a centre by 0.1 eV, or by 0.3 for an early metal's d and 0.7 for a metal's p."}, "notes": ["Our DFT code projects the states on free atoms' orbitals, made orthogonal by Löwdin's method, and our own script averages over energy, so counts and shares are approximate.", "A shell's centre is the mean energy of the middle 80% of its filled states, over all its element's atoms, and its marks are the means around their 10% and 90% points. Its count includes its share of the bonds, so a formally empty shell has one too.", "What a shell has below the lowest energy that is counted, as in the 2s bands of N, O and F, is left out, so its count can be short.", "Energies are from the valence-band top, and states are counted down to −12 eV. A shell may have gaps between its marks, so its centre is a mean and needn't be a level. Weight in a distant band can pull a mark far out, and the centre too.", "The shares of the highest filled and the lowest empty state are means over any states that are degenerate with them. Those within 0.3 eV can differ, since a flatter band nearby can outweigh that state.", "The remaining notes are on the crystal's structure and ground state.", "In a crystal of molecules, the gap in r²SCAN+rVV10 was typically 35 to 45% narrower than by G₀W₀ in our tests."], "caution": "Some of these results are doubtful; see the notes after them.", "values": {"filled_shells": {"N 2p": {"electrons_per_atom": 4.3, "centre_eV": -6.41, "lower_mark_eV": -7.0, "upper_mark_eV": -3.4}, "H 1s": {"electrons_per_atom": 0.4, "centre_eV": -6.61, "lower_mark_eV": -7.1, "upper_mark_eV": -5.4}, "P 3p": {"electrons_per_atom": 1.1, "centre_eV": -4.45, "lower_mark_eV": -7.2, "upper_mark_eV": -1.9}, "O 2p": {"electrons_per_atom": 5.0, "centre_eV": -2.2, "lower_mark_eV": -6.1, "upper_mark_eV": -0.3}, "F 2p": {"electrons_per_atom": 5.6, "centre_eV": -4.88, "lower_mark_eV": -7.9, "upper_mark_eV": -2.6}}, "shares_within_0.3_eV_of_the_valence_band_top_percent": {"O 2p": 95, "N 2p": 3, "the rest": 1}, "shares_within_0.3_eV_of_the_conduction_band_bottom_percent": {"H 1s": 50, "O 2p": 2, "F 2p": 1, "the rest": 48}, "shares_of_the_highest_filled_state_percent": {"O 2p": 95, "N 2p": 4, "the rest": 1}, "shares_of_the_lowest_empty_state_percent": {"H 1s": 51, "O 2p": 1, "the rest": 48}}, "structure": {"cell": {"a": 6.194, "b": 8.168, "c": 12.648, "beta": 99.34}, "sites": [["N", "4e", 0.1796, 0.1824, 0.3551], ["N", "4e", 0.2139, 0.6796, 0.402], ["H", "4e", 0.0412, 0.1119, 0.3305], ["H", "4e", 0.0557, 0.7155, 0.4072], ["H", "4e", 0.1734, 0.2115, 0.8101], ["H", "4e", 0.1931, 0.2092, 0.4362], ["H", "4e", 0.2128, 0.5893, 0.345], ["H", "4e", 0.2877, 0.6378, 0.4767], ["H", "4e", 0.3351, 0.068, 0.0941], ["H", "4e", 0.3099, 0.1089, 0.3433], ["H", "4e", 0.3013, 0.7221, 0.8787], ["H", "4e", 0.399, 0.5693, 0.6777], ["P", "4e", 0.2984, 0.0803, 0.6379], ["O", "4e", 0.1569, 0.0362, 0.7209], ["O", "4e", 0.2234, 0.2342, 0.5755], ["O", "4e", 0.3839, 0.5461, 0.6011], ["O", "4e", 0.4582, 0.5731, 0.8217], ["F", "4e", 0.2537, 0.5626, 0.0509]], "relaxed_in": "r²SCAN+rVV10", "starting_structure": "a calculated one from the Materials Project"}, "ground_state": {"method": "r²SCAN+rVV10", "program": "our DFT code", "energy_above_hull_meV_per_atom": 11, "magnetic_order": "none"}, "notes_on_the_results": {"notes": ["The rest of the states lies in shells that aren't named, such as most elements' outer s, or in no orbital, as between the atoms. At the conduction-band bottom it is so large that the named shells are a poor description."]}, "run_times": {"this_property": ["Our DFT code, r²SCAN+rVV10 single point with density of states (72 atoms, 36 k-points, 315-point k-mesh for the density of states): 2.3 min on 16 vCPUs (Intel Xeon)."]}}